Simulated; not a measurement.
{"formula": "NbMn2P12", "space_group": "C2/c", "property": "surface energy and band edges", "of": {"face": "(0 0 1)", "termination": "P, with Mn at 0.37 Å beneath it as cut"}, "method": {"name": "r²SCAN on a slab", "program": "dft", "known_error": "Magnets with a gap are untested, and on ten faces of other crystals ionisation energies were on average 0.8 eV too low in r²SCAN and 0.4 eV off in HSE06, and up to 1.7 and 1.1 too low."}, "notes": ["Those differ slightly, which adds to the error of any difference between the runs, and can by itself fail a check.", "The slab was started in the crystal's magnetic order, and no other was tried at the face.", "The band edges given are the crystal's own.", "Broken P–P bonds may be left dangling, and a face that rebonds can have a far lower energy and other band edges.", "The surface stress is rough: in our test on one face of a metal, it went from 0.8 to 1.9 N/m with the mesh and the thickness.", "The moments are sizes, for each element's outermost atoms, however deep those lie. Each is within a sphere whose radius is about 0.4 of its atom's shortest bond, so a change in that bond at the face changes the value by that alone.", "The cut parts a slightly buckled plane of atoms, and a face that ends in the whole plane can have very different values.", "The cut breaks 8.6 Mn–P (2.21 to 2.31 Å), 4.3 Nb–P (2.72 Å), 4.3 P–P (2.19 to 2.27 Å) and 2.1 Mn–Mn (2.88 Å) bonds per nm², for the two new faces together.", "The slab's atoms weren't shaken in DFT, so any distortion that orders the orbitals at the face may have been missed. In our tests with a U on six faces whose ions have a choice of orbitals, shaking lowered two surface energies, by 12 and 23%.", "The slab is bare and stoichiometric. A learned potential (PET-OMat) chose its cut and starting positions, from which r²SCAN relaxed it, with its middle held. A reconstruction may have been missed.", "The remaining notes are on the crystal's structure and ground state.", "r²SCAN can choose the wrong magnetic order, or give one to a crystal that really has none."], "caution": "Some of these results are doubtful; see the notes after them.", "values": {"surface_energy_J_per_m2": 1.13, "ionisation_energy_eV": 4.98, "electron_affinity_eV": 4.73, "work_function_eV": 4.82, "gap_at_face_eV": 0.0, "tensile_surface_stress_averaged_over_directions_N_per_m": 0.8, "outer_atoms_move_out_from_slab_middle_A": {"P": 0.1}, "moment_within_spheres_of_topmost_atoms_μB": {"Nb": 0.67}, "their_moment_within_spheres_in_the_crystal_μB": {"Nb": 0.48}}, "structure": {"cell": {"a": 16.126, "b": 5.79, "c": 10.662, "beta": 115.74}, "sites": [["Nb", "4e", 0, 0.1965, 0.25], ["Mn", "8f", 0.1816, 0.3106, 0.0469], ["P", "8f", 0.0333, 0.4484, 0.9297], ["P", "8f", 0.0637, 0.1481, 0.6664], ["P", "8f", 0.1188, 0.0492, 0.5083], ["P", "8f", 0.1572, 0.3276, 0.2434], ["P", "8f", 0.1788, 0.3254, 0.8381], ["P", "8f", 0.2264, 0.3219, 0.5739]], "relaxed_in": "r²SCAN", "starting_structure": "a calculated one from the Materials Project", "slab": {"atoms": 90, "thickness_A": 28.8, "surface_cell": {"a": 5.79, "b": 8.57, "gamma": 109.8}}}, "ground_state": {"method": "r²SCAN", "program": "dft", "energy_above_hull_meV_per_atom": 0, "magnetic_order": "antiferromagnetic"}, "notes_on_the_results": {"notes": ["Relaxing forms new P–P bonds of 2.23 Å in place of severed ones.", "The slab has no gap. That may be because its faces have states of their own, but also because its d or f electrons have filled other orbitals than in the crystal, so all its values are doubtful.", "A calculation of the band edges in HSE06 failed.", "The remaining notes are on the crystal's structure and ground state.", "Calculated moments can open a gap as narrow as this crystal's in one that is really a metal, as r²SCAN's do in TaSe₂, though a real gap may also be wider."]}, "run_times": {"this_property": ["The learned potential PET-OMat, first guess at the structure, which DFT may not use (30 atoms): 11 s on 4 vCPUs (AMD EPYC).", "The learned potential PET-OMat, screening and relaxations of candidate slabs, 4 runs: from 69 s (at most 96 atoms, 1 face) to 5.0 min (at most 200 atoms, 1 face) on 16 vCPUs, summing to 11 min.", "r²SCAN relaxation in a fixed cell, 6 runs (spin-polarised, cell with vacuum): from 3.2 min (60 atoms, 21 k-points, 5 steps) to 14 min (90 atoms, 21 k-points, 10 steps) on 16 vCPUs (AMD EPYC), summing to 38 min.", "r²SCAN single point (60 atoms, 40 k-points, spin-polarised, cell with vacuum): 17 min on 16 vCPUs (AMD EPYC).", "r²SCAN single point, 2 runs (90 atoms, spin-polarised, cell with vacuum): 72 min (70 k-points) and 4.1 h (15 k-points) on 32 vCPUs.", "r²SCAN single point, 11 runs (spin-polarised): from 47 s (60 atoms, 6 k-points, cell with vacuum) to 7.9 min (30 atoms, 540 k-points) on 16 vCPUs (AMD EPYC), summing to 46 min.", "r²SCAN single point (90 atoms, 60 k-points, spin-polarised, cell with vacuum): 21 min on 32 vCPUs (AMD EPYC).", "HSE06 single point with band energies (30 atoms, 24 k-points, bands at 7 k-points, spin-polarised): 4.8 min on 16 vCPUs (AMD EPYC).", "HSE06 single point, 2 runs (spin-polarised): 26 min (30 atoms, 24 k-points) and 2.1 h (60 atoms, 6 k-points, cell with vacuum) on 16 vCPUs (AMD EPYC).", "r²SCAN single point with band energies, 2 runs (30 atoms, bands at 1 k-point, spin-polarised): 22 s (24 k-points) and 33 s (45 k-points) on 16 vCPUs (AMD EPYC).", "HSE06 single point, with its SCF unconverged, 2 runs (60 atoms, 8 k-points, spin-polarised, cell with vacuum): 7.8 to 25 min each on 32 vCPUs (AMD EPYC).", "HSE06 single point, with its SCF unconverged (60 atoms, 6 k-points, spin-polarised, cell with vacuum): 10 min on 16 vCPUs (AMD EPYC).", "r²SCAN relaxation in a fixed cell (90 atoms, 35 k-points, spin-polarised, cell with vacuum, 3 steps): 2.2 h on 16 vCPUs (AMD EPYC).", "r²SCAN relaxation in a fixed cell (60 atoms, 12 k-points, spin-polarised, cell with vacuum, 14 steps): 1.7 h on 32 vCPUs (AMD EPYC).", "HSE06 single point, unfinished (60 atoms, 12 k-points, spin-polarised, cell with vacuum): 7.5 h on 16 vCPUs (AMD EPYC).", "r²SCAN single point, with its SCF unconverged (90 atoms, 15 k-points, spin-polarised, cell with vacuum): 50 min on 16 vCPUs (AMD EPYC).", "r²SCAN relaxation in a fixed cell, with its SCF unconverged (60 atoms, 12 k-points, spin-polarised, cell with vacuum): 13 min on 16 vCPUs (AMD EPYC).", "r²SCAN single point with band energies (90 atoms, 15 k-points, bands at 22 k-points, spin-polarised, cell with vacuum): 38 min on 16 vCPUs (AMD EPYC).", "Together these used 509 vCPU-hours.", "These runs were for 3 cuts of its faces together."]}}